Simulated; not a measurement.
{"material": "amorphous Ta₀.₉Al₀.₁O₂.₄ on 4H-SiC", "family": "amorphous insulators on GaN and silicon carbide", "design": {"channel": "4H-SiC", "host": "Ta", "guest": "Al", "share": 0.1, "nitrogen": 0}, "what": "one cell of amorphous Ta₀.₉Al₀.₁O₂.₄", "formula": "Al3Ta27O72", "method": "Quenched from the melt with the learned potential PET-MAD, which also gave the vibrations, and relaxed with its cell in r²SCAN (our DFT code). The gap with vibrations is from one snapshot, so its difference from the gap at rest is noisy. A gap is at Γ. It passes over one filled level for every 20 anions, and up to as many empty ones that are spread over fewer than ten atoms. The optical permittivity is from r²SCAN in VASP.", "check_against_measurements": {"summary": "Barriers for holes were compared with 18 photoemission values from three groups, mostly of simple oxides on GaN. A change of insulator within one group's values was 0.63 eV off, against 1.03 eV for predicting no change, but among the metal oxides alone it was hardly better than predicting no change. Barriers for electrons failed the same check (1.6 eV off, no better than no change), and oxynitrides, the interface's own dipole and the other properties are unchecked.", "properties": {"barrier for holes": {"bar": "missed, with an error in a change of 0.63 eV, where 0.5 was allowed and predicting no change gives 1.03", "least_change_taken_as_resolved": "0.65 eV"}}, "failed": {"barrier for electrons": "an error in a change of 1.63 eV, against a bar of 0.50 and 1.60 for predicting no change"}}, "caveats": ["The hybrid's gaps of these glasses can miss those of real films by about 2 eV either way. Silica's is 9.9 eV against a measured 8.9 (Afanas'ev and Stesmans, 2000), and MgO's barriers on GaN are 2.3 eV for holes and 0.1 for electrons, against a measured 1.2 and 2.8 (Supardan and colleagues, 2019)."], "caution": "Some of these results are doubtful; see the notes after them.", "quench_ps": 13.8, "partly_crystallised": false, "density_g_cm3": 6.465, "optical_permittivity_zz": 3.803, "gap_ev": {"r2scan": 4.219, "hse06": 5.291, "dielectric_dependent_pbe0": 6.179, "dielectric_dependent_pbe0_with_vibrations": 5.862}, "cations": {"Al": {"anions_around": 4.0, "median_bond_angstrom": 1.754}, "Ta": {"anions_around": 5.481, "median_bond_angstrom": 1.946}}, "largest_force_left_ev_angstrom": 0.036, "structure_from_learned_potential": {"lattice_angstrom": [[11.547, 0.0, 0.0], [0.0, 11.547, 0.0], [0.0, 0.0, 11.547]], "sites_fractional": [["Al", 0.1837, 0.0773, 0.2598], ["Ta", 0.0684, 0.1238, 0.9161], ["O", 0.2128, 0.8267, 0.9151], ["O", 0.2313, 0.2129, 0.2246], ["Ta", 0.9775, 0.9493, 0.4434], ["O", 0.9921, 0.197, 0.5208], ["O", 0.4577, 0.3297, 0.6099], ["Ta", 0.7071, 0.0823, 0.2671], ["O", 0.3313, 0.4674, 0.7472], ["O", 0.1514, 0.9849, 0.138], ["Al", 0.9525, 0.2133, 0.6672], ["O", 0.8292, 0.3504, 0.4349], ["O", 0.6256, 0.9519, 0.3412], ["O", 0.0153, 0.9785, 0.8553], ["Ta", 0.4907, 0.4689, 0.6828], ["Ta", 0.0738, 0.5569, 0.0281], ["O", 0.9624, 0.7669, 0.7208], ["O", 0.4004, 0.6552, 0.8988], ["O", 0.7307, 0.7635, 0.706], ["O", 0.644, 0.4786, 0.0331], ["Ta", 0.6065, 0.8899, 0.4885], ["O", 0.8225, 0.2047, 0.2254], ["O", 0.425, 0.0831, 0.5054], ["O", 0.4473, 0.8533, 0.5155], ["O", 0.0003, 0.6347, 0.175], ["O", 0.3909, 0.9489, 0.9058], ["O", 0.5517, 0.4822, 0.8393], ["O", 0.4674, 0.608, 0.1213], ["Ta", 0.6633, 0.836, 0.8306], ["O", 0.7148, 0.7712, 0.4873], ["Ta", 0.9213, 0.2205, 0.3756], ["Ta", 0.9743, 0.8186, 0.8783], ["O", 0.6183, 0.1125, 0.1303], ["Ta", 0.6814, 0.1253, 0.7211], ["Ta", 0.2754, 0.9253, 0.0385], ["O", 0.9901, 0.8504, 0.0498], ["O", 0.1359, 0.4549, 0.9014], ["O", 0.2031, 0.3482, 0.4154], ["O", 0.3719, 0.0387, 0.126], ["Ta", 0.2897, 0.962, 0.5146], ["Ta", 0.041, 0.6809, 0.3219], ["O", 0.6592, 0.2178, 0.5828], ["O", 0.6657, 0.2593, 0.8167], ["O", 0.0164, 0.6631, 0.9252], ["Ta", 0.5391, 0.5934, 0.9785], ["O", 0.0811, 0.2569, 0.0179], ["O", 0.7989, 0.4879, 0.8325], ["O", 0.9558, 0.098, 0.0522], ["O", 0.2999, 0.4893, 0.2459], ["O", 0.1118, 0.9839, 0.5207], ["Ta", 0.9444, 0.281, 0.1071], ["O", 0.8777, 0.9225, 0.5687], ["Ta", 0.8011, 0.4365, 0.5729], ["Ta", 0.7152, 0.3887, 0.9094], ["O", 0.2161, 0.6056, 0.0806], ["O", 0.5098, 0.8198, 0.7706], ["Ta", 0.3537, 0.7881, 0.8199], ["O", 0.6175, 0.1773, 0.3658], ["O", 0.6503, 0.9907, 0.5998], ["Ta", 0.3298, 0.6488, 0.2079], ["O", 0.0459, 0.544, 0.4081], ["O", 0.8162, 0.2976, 0.0039], ["O", 0.6494, 0.4551, 0.6202], ["O", 0.2803, 0.2361, 0.7734], ["O", 0.8873, 0.3505, 0.6701], ["O", 0.1914, 0.7093, 0.2906], ["O", 0.6691, 0.9963, 0.8356], ["Ta", 0.5159, 0.2127, 0.4972], ["O", 0.6233, 0.7271, 0.9563], ["Ta", 0.4672, 0.163, 0.091], ["O", 0.8202, 0.828, 0.9024], ["O", 0.8067, 0.9664, 0.1849], ["O", 0.257, 0.5639, 0.5098], ["O", 0.8411, 0.0664, 0.3972], ["O", 0.9957, 0.8602, 0.2919], ["O", 0.3015, 0.7321, 0.6841], ["O", 0.8418, 0.1221, 0.7138], ["O", 0.3328, 0.8039, 0.125], ["O", 0.0544, 0.2186, 0.7827], ["O", 0.0326, 0.0741, 0.3069], ["Ta", 0.199, 0.3802, 0.7707], ["Ta", 0.9646, 0.9612, 0.1563], ["Al", 0.1459, 0.463, 0.4921], ["O", 0.4445, 0.1826, 0.9362], ["O", 0.2958, 0.9957, 0.6852], ["O", 0.4391, 0.3112, 0.39], ["O", 0.9707, 0.4395, 0.0817], ["O", 0.8587, 0.5872, 0.5666], ["O", 0.0081, 0.3015, 0.2643], ["O", 0.4993, 0.1155, 0.725], ["Ta", 0.3098, 0.3354, 0.2951], ["Ta", 0.8573, 0.7556, 0.5932], ["O", 0.2196, 0.0754, 0.9307], ["O", 0.4756, 0.6057, 0.5988], ["Ta", 0.3654, 0.0954, 0.8032], ["O", 0.241, 0.8094, 0.4897], ["Ta", 0.3522, 0.6879, 0.514], ["O", 0.2697, 0.0136, 0.3638], ["O", 0.4051, 0.6776, 0.3544], ["O", 0.431, 0.2994, 0.1604], ["O", 0.9764, 0.7669, 0.4667], ["O", 0.1199, 0.4125, 0.6356]]}, "structure_after_r2scan": {"lattice_angstrom": [[11.984, 0.246, 0.211], [0.246, 11.546, -0.085], [0.211, -0.085, 11.367]], "sites_fractional": [["Al", 0.1773, 0.0804, 0.2665], ["Ta", 0.0666, 0.1091, 0.901], ["O", 0.2318, 0.8266, 0.9171], ["O", 0.2139, 0.2137, 0.2131], ["Ta", 0.987, 0.9669, 0.462], ["O", 0.97, 0.148, 0.5112], ["O", 0.4672, 0.3396, 0.5906], ["Ta", 0.7098, 0.0824, 0.2601], ["O", 0.3587, 0.4698, 0.7565], ["O", 0.16, 0.9751, 0.1511], ["Al", 0.9473, 0.1946, 0.6592], ["O", 0.8359, 0.3496, 0.4525], ["O", 0.6341, 0.9594, 0.3421], ["O", 0.9961, 0.9672, 0.8684], ["Ta", 0.5091, 0.4705, 0.6686], ["Ta", 0.0678, 0.5618, 0.0397], ["O", 0.9488, 0.7677, 0.7327], ["O", 0.4109, 0.6616, 0.8843], ["O", 0.7332, 0.7699, 0.719], ["O", 0.6602, 0.4974, 0.0177], ["Ta", 0.6058, 0.8983, 0.4924], ["O", 0.8132, 0.2143, 0.2198], ["O", 0.4556, 0.0561, 0.4966], ["O", 0.4578, 0.8423, 0.5088], ["O", 0.0013, 0.6362, 0.1901], ["O", 0.3924, 0.9539, 0.9029], ["O", 0.566, 0.491, 0.83], ["O", 0.452, 0.5825, 0.1053], ["Ta", 0.6542, 0.845, 0.8396], ["O", 0.7212, 0.7856, 0.4936], ["Ta", 0.9047, 0.2224, 0.3686], ["Ta", 0.9492, 0.8146, 0.8935], ["O", 0.618, 0.1069, 0.1233], ["Ta", 0.669, 0.1286, 0.7241], ["Ta", 0.282, 0.9221, 0.0445], ["O", 0.9998, 0.8477, 0.0587], ["O", 0.1525, 0.4649, 0.9159], ["O", 0.1835, 0.3493, 0.4176], ["O", 0.377, 0.0314, 0.1294], ["Ta", 0.3074, 0.9617, 0.5114], ["Ta", 0.0456, 0.6882, 0.3361], ["O", 0.6475, 0.2076, 0.5817], ["O", 0.6402, 0.2629, 0.8323], ["O", 0.9995, 0.6575, 0.9341], ["Ta", 0.5382, 0.5997, 0.97], ["O", 0.0401, 0.2641, 0.9608], ["O", 0.797, 0.4584, 0.7842], ["O", 0.978, 0.1036, 0.0691], ["O", 0.2929, 0.4807, 0.2467], ["O", 0.1209, 0.9702, 0.5269], ["Ta", 0.9364, 0.2816, 0.0933], ["O", 0.8774, 0.9355, 0.5812], ["Ta", 0.8208, 0.4439, 0.6037], ["Ta", 0.7122, 0.3894, 0.897], ["O", 0.2067, 0.6118, 0.0841], ["O", 0.5156, 0.8263, 0.7644], ["Ta", 0.3624, 0.7955, 0.8095], ["O", 0.6107, 0.1912, 0.3533], ["O", 0.6492, 0.9867, 0.615], ["Ta", 0.3216, 0.6383, 0.2004], ["O", 0.0552, 0.5553, 0.4252], ["O", 0.8085, 0.3056, 0.9971], ["O", 0.6619, 0.4464, 0.6124], ["O", 0.2707, 0.2412, 0.7825], ["O", 0.9358, 0.3446, 0.6505], ["O", 0.1901, 0.7095, 0.2944], ["O", 0.6567, 0.0059, 0.8462], ["Ta", 0.5147, 0.2034, 0.4877], ["O", 0.6049, 0.7417, 0.9657], ["Ta", 0.468, 0.1532, 0.0936], ["O", 0.8013, 0.8314, 0.9262], ["O", 0.8161, 0.9732, 0.1736], ["O", 0.268, 0.5637, 0.5042], ["O", 0.8238, 0.0757, 0.385], ["O", 0.9943, 0.8684, 0.3071], ["O", 0.3123, 0.7381, 0.6731], ["O", 0.8222, 0.1447, 0.7221], ["O", 0.3374, 0.7959, 0.1254], ["O", 0.0573, 0.1546, 0.7474], ["O", 0.0307, 0.0747, 0.3106], ["Ta", 0.2254, 0.4003, 0.7812], ["Ta", 0.9716, 0.9625, 0.1669], ["Al", 0.1542, 0.4733, 0.5025], ["O", 0.4314, 0.1805, 0.9413], ["O", 0.3054, 0.9982, 0.6803], ["O", 0.3981, 0.27, 0.3978], ["O", 0.9735, 0.4393, 0.0818], ["O", 0.8599, 0.595, 0.5766], ["O", 0.9947, 0.2937, 0.2527], ["O", 0.4891, 0.1268, 0.7238], ["Ta", 0.2903, 0.3251, 0.2951], ["Ta", 0.8566, 0.7683, 0.5978], ["O", 0.2135, 0.0691, 0.9316], ["O", 0.4857, 0.6023, 0.5812], ["Ta", 0.3618, 0.1004, 0.8076], ["O", 0.2621, 0.8152, 0.472], ["Ta", 0.3614, 0.6833, 0.5025], ["O", 0.2682, 0.0427, 0.3779], ["O", 0.406, 0.6665, 0.3394], ["O", 0.4239, 0.2856, 0.1714], ["O", 0.9829, 0.7729, 0.4837], ["O", 0.145, 0.4358, 0.6526]]}, "notes_on_the_results": {"known_limit": "Against 12 measured cases on GaN and SiC, ten of this method's conduction edges were within about 0.8 eV, as often high as low. MgO's was about 3 eV too low, and that of an oxide of Al and Ti 1.5 eV too high. So a change in the barrier for electrons between insulators was no better than predicting none. "}, "run_times": ["r²SCAN and HSE06 on the channel's crystal in our DFT code (8 atoms): 8 s on 16 vCPUs (Intel Xeon).", "melt, quench and vibrations of the glass with PET-MAD, 6 runs (102 atoms): 797 to 1,451 s each on 4 vCPUs (AMD EPYC, Intel Xeon).", "r²SCAN relaxation of the glass in our DFT code, 6 runs (102 atoms): 92 to 294 s each on 16 vCPUs (AMD EPYC).", "levels of the glass in our DFT code, once with HSE06 and twice with dielectric-dependent PBE0, 6 runs (102 atoms): 207 to 438 s each on 16 vCPUs (AMD EPYC, Intel Xeon).", "melt and quench of the insulator on the channel with PET-MAD, 10 runs (275 atoms): 552 to 1,570 s each on 16 vCPUs (AMD EPYC, Intel Xeon).", "r²SCAN relaxation of the stack in our DFT code, 10 runs (371 atoms): 209 to 370 s each on 16 vCPUs (AMD EPYC, Intel Xeon)."]}